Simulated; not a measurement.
{"material": "amorphous SiO₂/largely crystalline HfO₂ with an oxide layer of 75% Tl and 25% Ti", "family": "dipole layers between amorphous silica and largely crystalline hafnia", "design": {"dopant": "Tl", "codopant": "Ti", "share": 25}, "added_cations_1e14_per_cm2": {"Ti": 1.81, "Tl": 5.44}, "method": "Learned potentials made this structure. NEP89 quenched the two films, and PET-MAD relaxed them, and then, with every mass set to 25 u, melted the middle of the stack at 5000 K, held it at 3200 K for 4.5 ps, cooled it to 1400 K in 9 ps and then to 100 K, and relaxed it. r²SCAN at 500 eV (PAW, Γ point, dipole correction) then relaxed it for up to 12 steps, towards 0.12 eV/Å. Atoms tagged 0 stayed where the potentials put them, and those tagged 2 moved as one body. The undoped stacks' and crystalline oxides' values were calculated beforehand in the DFT code, with the same PAW files. A threshold shift is the vacuum step of a blank, which is the same stack with a layer of HfO₂, less this stack's.", "check_against_measurements": "This method missed its check: for six elements, differences between mean shifts were 0.32 V off, where 0.25 was allowed and predicting no change gives 0.44. That supports a large change's direction, and not its size. The other quantities are unchecked. Measured with Ti alone, in other stacks: about +0.25 V for 1 nm of its oxide (Maeng et al., Applied Physics Letters 96, 082905, 2010). No measured shift was compared for Tl.", "limits": "There is no silicon channel, gate metal or fixed charge, and the layer was put at the interface by hand. The potentials have no explicit long-range electrostatics. PET-MAD's energies favour large dipoles more than r²SCAN's do, so it probably exaggerates differences between layers. The slab's free faces can set its gap. The melt's height is fixed by an assumed volume for each oxide, which the added thickness mostly repeats.", "note": "This is one small glass. Its step scatters from glass to glass by 0.6 to 1.2 V, depending on the layer, so only the mean of many is a prediction. A state's shares are as the DFT code divides it among the atoms, and another division would give other shares.", "zero_of_the_shifts": "The blank only adds HfO₂ to HfO₂, which should shift nothing, yet its vacuum step lies 0.26 ± 0.05 V from that of the stack with no layer, for an unknown cause. So the zero of these shifts is unsure by about that much, and those from the blank were mostly more negative than the measured ones.", "threshold_shift_of_all_cells_V": {"mean": -0.962, "standard_error": 0.072, "cells": 125, "mean_from_the_stack_with_no_layer": -0.69}, "r2SCAN": {"vacuum_step_hafnia_less_silica_eV": 0.29, "slab_gap_eV": 2.338, "highest_filled_state_shares": {"O": 0.65, "Si": 0.0, "Hf": 0.03, "Tl": 0.31, "Ti": 0.01}, "lowest_empty_state_shares": {"O": 0.19, "Si": 0.02, "Hf": 0.01, "Tl": 0.0, "Ti": 0.78}, "threshold_shift_V": -1.556, "largest_force_left_eV_per_angstrom": 0.092, "dopants": {"Ti": {"effective_coordination_number": 4.19, "oxygen_bond_angstrom": 1.873, "share_of_its_oxygens_on_Si": 0.5, "share_of_its_oxygens_on_Hf": 0.6}, "Tl": {"effective_coordination_number": 2.88, "oxygen_bond_angstrom": 2.557, "share_of_its_oxygens_on_Si": 0.36, "share_of_its_oxygens_on_Hf": 0.79}}, "Si_O_Si_bridges": 44, "oxygens_on_one_Si": 8, "O_O_bonds": 0}, "structure_from_the_learned_potentials": {"cell_angstrom": [10.5, 10.5, 29.0], "elements": "O O Si O O O O O O Si Si O Si Si Si O O O Si O O O Si O O O Si Si O O Si O O O Si O Si O O Si O O O O O Si O Si O Si Si O O Si Si Si O O O O O Si O O O O Si Si O O O O Hf O O Hf Hf O O Hf O O O Hf O O O O O O O O O Hf O O O Hf Hf O O Hf O Hf O O Hf O Hf O Hf O O O Hf O Hf Hf O O O O O Hf Hf O Hf Hf Hf Hf O O O O O O Hf O O O O Hf O O Tl Tl Tl Ti O O Tl Tl Tl O Ti O O O O", "tags": "011110111000001011111011111000010110111000100010011000110110111011010101211221211111222112112222112221111222212121111222221121121111112211222222111111111111111", "positions_angstrom": [[4.499, 5.243, 8.077], [2.101, 2.559, 9.676], [4.613, 3.754, 11.916], [9.031, 2.187, 19.891], [5.582, 9.229, 11.396], [5.368, 9.921, 7.906], [5.862, 2.669, 11.943], [9.838, 0.444, 9.99], [10.298, 6.473, 10.224], [0.792, 3.009, 8.727], [7.914, 2.068, 6.453], [8.447, 5.785, 8.586], [2.76, 0.124, 5.712], [0.438, 2.083, 5.942], [8.839, 6.986, 9.596], [2.792, 8.955, 5.299], [7.441, 2.789, 14.115], [9.137, 8.506, 9.053], [1.292, 7.217, 10.442], [8.596, 2.169, 11.77], [1.076, 8.713, 9.781], [0.823, 3.657, 5.558], [6.104, 7.673, 11.142], [5.736, 0.872, 9.923], [9.747, 8.992, 11.638], [9.295, 9.028, 16.218], [2.383, 2.006, 11.2], [3.788, 9.513, 8.1], [1.086, 4.467, 8.008], [6.609, 2.054, 5.448], [2.963, 7.455, 6.13], [5.057, 7.011, 10.098], [4.731, 3.863, 5.822], [3.125, 3.126, 12.148], [4.1, 5.803, 9.575], [4.02, 1.155, 5.294], [0.145, 2.635, 16.307], [1.36, 7.459, 12.062], [6.162, 7.024, 12.647], [8.201, 5.135, 7.129], [9.337, 1.757, 5.7], [6.716, 5.608, 6.56], [0.846, 1.712, 11.735], [8.079, 3.522, 7.157], [2.84, 0.066, 7.332], [6.01, 0.874, 8.322], [4.488, 4.532, 10.511], [5.057, 2.26, 5.98], [9.622, 5.495, 6.359], [7.378, 2.986, 12.505], [9.924, 1.803, 10.885], [3.342, 8.028, 7.607], [1.396, 0.926, 5.252], [5.08, 5.308, 6.547], [4.642, 10.375, 10.657], [6.466, 5.538, 13.215], [7.493, 1.018, 7.643], [3.498, 0.794, 11.406], [5.693, 3.558, 16.214], [1.676, 6.366, 6.147], [2.543, 6.327, 9.873], [0.028, 8.184, 12.85], [10.048, 3.001, 9.768], [4.261, 6.503, 5.749], [3.645, 9.551, 9.691], [7.504, 4.632, 12.273], [0.707, 5.04, 6.496], [10.087, 9.35, 10.093], [0.707, 1.94, 7.524], [0.13, 1.265, 15.482], [5.08, 1.998, 7.593], [7.579, 7.289, 10.583], [9.01, 4.662, 22.209], [5.511, 10.193, 20.041], [7.315, 7.699, 17.993], [3.758, 2.075, 23.314], [7.258, 2.076, 23.316], [5.496, 2.197, 19.821], [5.507, 6.024, 23.689], [2.042, 8.918, 18.355], [1.961, 2.198, 19.724], [5.544, 4.919, 20.006], [0.246, 4.905, 18.219], [8.952, 3.676, 18.513], [0.254, 8.798, 21.933], [9.011, 3.219, 23.738], [3.758, 8.797, 21.93], [3.772, 2.467, 17.989], [5.407, 8.756, 16.165], [3.762, 6.076, 21.731], [9.005, 7.438, 19.837], [3.745, 4.963, 18.07], [7.252, 8.796, 21.931], [9.003, 9.91, 22.216], [7.256, 6.077, 21.731], [9.004, 0.776, 23.688], [2.053, 4.923, 20.058], [8.972, 8.886, 18.323], [5.506, 9.914, 22.219], [7.263, 3.547, 21.922], [2.007, 3.217, 23.732], [0.238, 1.003, 19.613], [7.262, 10.204, 18.08], [5.524, 3.626, 18.382], [8.937, 4.936, 20.086], [0.258, 6.078, 21.729], [5.511, 4.664, 22.207], [5.507, 0.779, 23.695], [0.255, 7.321, 23.319], [9.028, 10.154, 20.031], [3.757, 7.322, 23.319], [3.677, 7.659, 17.987], [9.002, 8.465, 23.743], [7.314, 4.946, 17.959], [0.272, 6.362, 19.642], [1.977, 10.18, 20.055], [7.251, 6.354, 19.539], [0.256, 2.074, 23.313], [2.006, 6.022, 23.685], [3.76, 3.546, 21.921], [2.006, 0.775, 23.686], [0.254, 0.827, 21.73], [5.505, 7.448, 19.719], [7.237, 1.024, 19.592], [7.253, 7.321, 23.32], [1.548, 3.455, 16.227], [2.054, 3.714, 18.373], [2.006, 9.909, 22.214], [5.532, 8.91, 18.155], [3.761, 6.356, 19.603], [0.282, 7.687, 18.071], [2.024, 7.46, 19.877], [0.272, 10.242, 18.026], [7.046, 5.462, 14.723], [3.764, 0.827, 21.732], [2.006, 8.464, 23.742], [3.774, 1.038, 19.593], [5.0, 4.78, 13.122], [7.254, 0.827, 21.732], [0.258, 3.547, 21.919], [5.503, 8.468, 23.748], [2.01, 4.661, 22.207], [9.007, 6.024, 23.687], [5.509, 3.221, 23.734], [10.335, 4.926, 12.729], [0.354, 6.393, 15.902], [3.659, 1.979, 15.59], [0.289, 9.892, 15.719], [1.857, 9.14, 16.254], [9.233, 3.54, 16.208], [4.162, 6.372, 15.915], [7.271, 9.335, 14.758], [3.674, 9.3, 14.534], [0.119, 2.377, 17.948], [7.318, 3.855, 15.644], [7.289, 2.478, 18.068], [0.48, 9.279, 13.947], [3.754, 10.204, 18.115], [9.643, 7.008, 13.456]]}, "structure_after_r2SCAN": {"cell_angstrom": [10.5, 10.5, 29.0], "elements": "O O Si O O O O O O Si Si O Si Si Si O O O Si O O O Si O O O Si Si O O Si O O O Si O Si O O Si O O O O O Si O Si O Si Si O O Si Si Si O O O O O Si O O O O Si Si O O O O Hf O O Hf Hf O O Hf O O O Hf O O O O O O O O O Hf O O O Hf Hf O O Hf O Hf O O Hf O Hf O Hf O O O Hf O Hf Hf O O O O O Hf Hf O Hf Hf Hf Hf O O O O O O Hf O O O O Hf O O Tl Tl Tl Ti O O Tl Tl Tl O Ti O O O O", "tags": "011110111000001011111011111000010110111000100010011000110110111011010101211221211111222112112222112221111222212121111222221121121111112211222222111111111111111", "positions_angstrom": [[4.499, 5.243, 8.077], [2.103, 2.562, 9.663], [4.627, 3.724, 11.894], [9.069, 1.911, 19.716], [5.592, 9.212, 11.371], [5.368, 9.921, 7.906], [5.863, 2.633, 11.916], [9.875, 0.429, 9.94], [10.312, 6.459, 10.16], [0.792, 3.009, 8.727], [7.914, 2.068, 6.453], [8.447, 5.785, 8.586], [2.76, 0.124, 5.712], [0.438, 2.083, 5.942], [8.853, 6.996, 9.576], [2.792, 8.955, 5.299], [7.475, 2.766, 14.074], [9.169, 8.499, 8.999], [1.304, 7.184, 10.401], [8.582, 2.124, 11.712], [1.106, 8.681, 9.732], [0.823, 3.657, 5.558], [6.12, 7.658, 11.134], [5.733, 0.863, 9.914], [9.779, 8.971, 11.579], [9.314, 8.786, 16.074], [2.38, 1.998, 11.188], [3.788, 9.513, 8.1], [1.086, 4.467, 8.008], [6.609, 2.054, 5.448], [2.963, 7.455, 6.13], [5.066, 6.985, 10.101], [4.731, 3.863, 5.822], [3.126, 3.12, 12.125], [4.114, 5.778, 9.584], [4.02, 1.155, 5.294], [0.181, 2.426, 16.146], [1.356, 7.392, 12.015], [6.2, 6.993, 12.619], [8.201, 5.135, 7.129], [9.337, 1.757, 5.7], [6.716, 5.608, 6.56], [0.845, 1.691, 11.707], [8.079, 3.522, 7.157], [2.84, 0.066, 7.332], [6.01, 0.874, 8.322], [4.5, 4.487, 10.479], [5.057, 2.26, 5.98], [9.622, 5.495, 6.359], [7.384, 2.948, 12.485], [9.924, 1.778, 10.858], [3.342, 8.028, 7.607], [1.396, 0.926, 5.252], [5.08, 5.308, 6.547], [4.646, 10.365, 10.66], [6.498, 5.499, 13.184], [7.493, 1.018, 7.643], [3.495, 0.789, 11.382], [5.672, 3.403, 16.067], [1.676, 6.366, 6.147], [2.557, 6.293, 9.841], [0.01, 8.108, 12.784], [10.041, 2.987, 9.748], [4.261, 6.503, 5.749], [3.649, 9.545, 9.685], [7.51, 4.594, 12.221], [0.707, 5.04, 6.496], [10.122, 9.336, 10.046], [0.707, 1.94, 7.524], [0.165, 1.046, 15.343], [5.08, 1.998, 7.593], [7.588, 7.32, 10.538], [9.04, 4.375, 22.032], [5.544, 9.915, 19.859], [7.336, 7.423, 17.828], [3.788, 1.788, 23.137], [7.288, 1.789, 23.139], [5.512, 1.918, 19.653], [5.537, 5.737, 23.512], [2.087, 8.648, 18.203], [1.985, 1.931, 19.561], [5.608, 4.64, 19.806], [0.284, 4.655, 18.058], [8.999, 3.393, 18.337], [0.284, 8.512, 21.756], [9.041, 2.933, 23.561], [3.788, 8.511, 21.753], [3.792, 2.193, 17.817], [5.419, 8.524, 16.03], [3.792, 5.789, 21.554], [9.027, 7.163, 19.67], [3.77, 4.697, 17.906], [7.282, 8.51, 21.754], [9.033, 9.624, 22.039], [7.286, 5.791, 21.554], [9.034, 0.489, 23.512], [2.085, 4.65, 19.888], [8.983, 8.613, 18.165], [5.536, 9.627, 22.042], [7.293, 3.261, 21.746], [2.037, 2.93, 23.555], [0.272, 0.734, 19.445], [7.295, 9.942, 17.909], [5.519, 3.341, 18.211], [8.938, 4.658, 19.893], [0.288, 5.791, 21.552], [5.541, 4.377, 22.03], [5.537, 0.492, 23.518], [0.285, 7.034, 23.142], [9.069, 9.88, 19.848], [3.787, 7.035, 23.142], [3.717, 7.39, 17.844], [9.032, 8.179, 23.566], [7.387, 4.688, 17.671], [0.303, 6.094, 19.483], [1.997, 9.909, 19.88], [7.283, 6.072, 19.364], [0.286, 1.788, 23.136], [2.036, 5.735, 23.508], [3.79, 3.259, 21.744], [2.036, 0.488, 23.509], [0.284, 0.54, 21.552], [5.542, 7.166, 19.567], [7.264, 0.761, 19.425], [7.283, 7.035, 23.143], [1.59, 3.236, 16.061], [2.088, 3.444, 18.212], [2.036, 9.622, 22.037], [5.559, 8.639, 18.024], [3.79, 6.074, 19.446], [0.308, 7.433, 17.915], [2.055, 7.187, 19.714], [0.317, 9.992, 17.832], [7.046, 5.421, 14.696], [3.794, 0.54, 21.555], [2.036, 8.178, 23.565], [3.794, 0.767, 19.428], [5.018, 4.768, 13.072], [7.284, 0.541, 21.555], [0.288, 3.26, 21.742], [5.533, 8.182, 23.571], [2.04, 4.374, 22.03], [9.037, 5.737, 23.51], [5.539, 2.935, 23.557], [10.328, 4.855, 12.706], [0.392, 6.204, 15.782], [3.697, 1.876, 15.347], [0.324, 9.687, 15.681], [1.902, 8.855, 16.114], [9.288, 3.334, 16.072], [4.083, 6.188, 15.729], [7.277, 9.237, 14.711], [3.704, 9.145, 14.414], [0.168, 2.123, 17.782], [7.318, 3.831, 15.657], [7.304, 2.23, 17.921], [0.508, 9.156, 13.884], [3.778, 9.936, 17.955], [9.566, 6.947, 13.312]]}, "run_times": ["melt and quench of 2 cells with the learned potential PET-MAD, 64 runs (159 atoms): 1,997 to 5,311 s each on 4 vCPUs (AMD EPYC, Intel Xeon).", "r²SCAN relaxation, 125 runs (159 atoms): 112 to 1,273 s each on 16 vCPUs (AMD EPYC, Intel Xeon).", "HSE06 single point, 4 runs (159 atoms): 459 to 720 s each on 16 vCPUs (AMD EPYC)."]}